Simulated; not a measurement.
{"formula": "FeAs2O4", "space_group": "P4_2/mbc", "property": "magnetic ground state among collinear orders", "method": {"name": "r²SCAN+U (U = 2.5 eV on Fe)", "program": "dft", "known_error": "On oxides and halides with a U in our tests, it told rightly whether a magnet has a net moment or is an antiferromagnet in 158 of 184, missed measured ordered moments by 0.3 μB on average, and gave an order to 10 of 11 that really have none. Its competing phases and elements may have used any of our builds. Put on one zero, their energies agreed within 0.13 meV per atom in nine of ten, but about one magnetic run in fifty ended in another state."}, "notes": ["The moments are spins alone, and a site's is that within a sphere whose radius is about 0.4 of its atom's shortest bond.", "In our tests on oxides, the gap in r²SCAN with a U missed measured ones by 0.5 eV on average, and was about as often too wide as too narrow."], "caution": "Some of these results are doubtful; see the notes after them.", "structure": {"cell": {"a": 8.525, "c": 5.625}, "sites": [["Fe", "4d", 0, 0.5, 0.25], ["As", "8h", 0.1735, 0.1888, 0], ["O", "8g", 0.1845, 0.6845, 0.25], ["O", "8h", 0.1407, 0.3899, 0]], "relaxed_in": "r²SCAN+U (U = 2.5 eV on Fe)", "starting_structure": "a calculated one from the Alexandria database"}, "values": {"magnetic_order": "antiferromagnetic", "kind_of_order_is_decided_in_this_method": true, "net_moment_μB_per_formula_unit": 0.0, "site_moments_μB": {"Fe": [3.44, -3.44]}, "list_of_orders": [{"order": "the ground state's order (spins opposed in all of the Fe–Fe pairs at 2.83 Å, none at 5.65 Å and none at 6.02 Å)", "energy_meV_per_magnetic_atom": -33}, {"order": "spins opposed in all of the Fe–Fe pairs at 2.83 Å, none at 5.65 Å and half at 6.02 Å", "energy_meV_per_magnetic_atom": -32}, {"order": "spins opposed in all of the Fe–Fe pairs at 2.83 Å, none at 5.65 Å and all at 6.02 Å", "energy_meV_per_magnetic_atom": -31}, {"order": "spins opposed in half of the Fe–Fe pairs at 2.83 Å, all at 5.65 Å and all at 6.02 Å", "energy_meV_per_magnetic_atom": -19.0}, {"order": "parallel spins", "energy_meV_per_magnetic_atom": 0}]}, "ground_state": {"method": "r²SCAN+U", "program": "dft", "energy_above_hull_meV_per_atom": 0}, "notes_on_the_results": {"notes": ["By their coarse meshes of k-points, the list's energies can be several meV off.", "Spins are opposed in all of the Fe–Fe pairs at 2.81 Å. The spins form alternating (001) layers, 2.8 Å apart.", "This is the lowest state found from 11 collinear starts. The list's distances and energies, per Fe, are from rougher runs with fewer k-points, on the structure relaxed from parallel spins. With the two compared states relaxed and with the full k-points, this state lies 34 meV per Fe below parallel spins. The list leaves out further states, from −18.1 up.", "The electrons with a U may settle in several states, and this is the lowest that a search found in this cell."]}}